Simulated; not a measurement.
{"formula": "Tl2PbNpS4", "space_group": "P2/m", "property": "magnetic ordering temperature, exchange couplings and magnons", "method": {"name": "r²SCAN+rVV10 fit to collinear orders' energies, with a classical Monte Carlo", "program": "The DFT code and UppASD 6.0.2", "known_error": "Our tests had too few crystals with such spins to give its error."}, "notes": ["The couplings are from the energies of collinear orders, with the relaxed crystal held. 16 runs were made, in cells of up to 32 atoms. The k-meshes have 24 to 48 points.", "The Curie–Weiss temperature is much rougher than an ordering temperature, and can have the wrong sign where couplings compete.", "With the same couplings, quantum spins S would have mean-field and Curie–Weiss temperatures (S + 1)/S times as large as these classical ones.", "The remaining notes are on the crystal's structure and ground state.", "A partly filled 5f shell has several states in r²SCAN, and a calculation can end in one that is up to 0.1 eV per atom above the lowest, with another gap and another ranking of the magnetic orders.", "The ground state's moments on neptunium are the spins alone, without the orbital moments that spin–orbit coupling brings. The real moments on neptunium, and their order, may be quite different, or they may vanish.", "r²SCAN puts the filled 5f levels of neptunium too high and the empty ones too low, so the real gap may be much wider than r²SCAN's.", "r²SCAN+rVV10 can choose the wrong magnetic order, or give one to a crystal that really has none."], "caution": "Some of these results are doubtful; see the notes after them.", "values": {"neel_temperature_K": null}, "structure": {"cell": {"a": 7.217, "b": 4.11, "c": 7.683, "beta": 107.52}, "sites": [["Tl", "1a", 0, 0, 0], ["Tl", "1e", 0.5, 0.5, 0], ["Pb", "1f", 0, 0.5, 0.5], ["Np", "1g", 0.5, 0, 0.5], ["S", "2m", 0.2649, 0, 0.7081], ["S", "2n", 0.2851, 0.5, 0.297]], "relaxed_in": "r²SCAN+rVV10", "starting_structure": "a calculated one from the Alexandria database"}, "ground_state": {"method": "r²SCAN+rVV10", "program": "dft", "energy_above_hull_meV_per_atom": 9, "magnetic_order": "antiferromagnetic"}, "notes_on_the_results": {"notes": ["The fit is too poor for any of the figures below to be given as a value. Such a misfit comes from couplings of more than two spins, from orbitals that are filled differently in different orders, or from longer couplings than could be fitted.", "They are fitted to E = −Σ J e·e over pairs of unit vectors, so a positive J favours parallel spins. There are 5 couplings, out to 8.3 Å, which take in those of longer bonds. Of the couplings, 2 are too small to tell from none, and taken as none. The fit misses the energies by 0.49 meV per spin, where those energies span 4.4 meV per spin. The spins are Np 3.0 μB, by the orders' net moments. Spin–orbit coupling is left out, and the functional describes the f moments of Np badly, so what follows may be far from the truth.", "The chief couplings in meV, each with the first atom's number of such neighbours and how their spins lie: Np–Np +1.44 (2 at 4.11 Å, parallel), −0.51 (2 at 7.22 Å, opposed), −0.22 (4 at 8.31 Å, opposed).", "All of one atom's couplings add up to: Np +4.77 meV. In such a sum each counts as positive where it favours this order. In the model, parallel spins lie 1.9 meV per spin above this order, with the structure held.", "In the model this order is stable against every small turn, so no spiral, canting or other order lies lower.", "In a classical Monte Carlo (UppASD) it orders at 8.3 K, against 18 K in mean field. In one direction its order has next to no stiffness, since its layers or chains are hardly coupled or since couplings cancel, and a lone layer or chain of such spins never quite orders. So the Monte Carlo's figure is only an estimate: the temperature at which the order spreads across the finite sample that was simulated, or across one of its layers. Whether and where the real crystal orders would depend on its anisotropy and on quantum fluctuations, which are left out. The Curie–Weiss temperature is +3.8 K for these classical spins.", "Magnons, by UppASD's linear spin-wave theory without anisotropy: their band is 5.1 meV wide, and long waves travel at 1.4 km/s in the fastest direction. The long waves' speed in the slowest direction couldn't be settled."]}, "run_times": {"this_property": ["r²SCAN+rVV10 single point, 16 runs (spin-polarised): from 80 s (16 atoms, 48 k-points) to 6.1 min (32 atoms, 24 k-points) on 16 vCPUs (Intel Xeon), summing to 36 min.", "UppASD, classical Heisenberg Monte Carlo temperature scan with the model's ground state and spin waves (2 spins and 8 couplings per cell, supercells of some thousands of spins): 18 s on 16 vCPUs (AMD EPYC).", "Together these used 9.7 vCPU-hours."]}}